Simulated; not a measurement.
{"title": "A matched pair for the selective deposition of SiO₂: Si(OH)(OtBu)₃, with BuSH as the inhibitor, on W(110) and on SiO₂", "precursor": "Si(OH)(OtBu)₃ [tris(tert-butoxy)(hydroxy)silane]", "inhibitor": "BuSH [butanethiol]", "co-reactant": "H₂O [water]", "series": ["Selective deposition: Si(OH)(OtBu)₃ [tris(tert-butoxy)(hydroxy)silane], after BuSH [butanethiol], on two surfaces. The first is each member in turn, and the second is amorphous SiO₂ with 4.1 OH per nm²", "Selective deposition: each precursor, after BuSH [butanethiol], on two surfaces. The first is bare W(110), and the second is amorphous SiO₂ with 4.1 OH per nm²"], "method": "Plane-wave PAW DFT, on periodic slabs. Learned potentials quenched any glass and proposed the poses and paths, and r²SCAN+rVV10 refined the lowest, so it gives the structures, bond lengths and charges. The other functionals' energies are single points on those structures, with hybrids only where the slab has a gap. A lower pose or path may exist, and only a few sorts of first reaction were searched. On a layer those were up to three sorts at what is left of the surface, and one attack on the inhibitor.", "known_errors": "Such calculations failed our test of whether they predict a measured selectivity. A kinetic rule, which we fixed beforehand, turned their energies into a call of growth on one surface, on the other, or with no selectivity. It was right for 22 of 50 published cases (44%), where always saying “no selectivity” is right for 25. Of the 25 selective cases it got 6 and had 3 backwards, and it called 9 of the other 25 selective. Where all the functionals agreed it was right for 19 of 38. On 24 further cases it got 11, as does that same guess. This tests the slabs, the energies and that rule together, and says nothing of any one energy's accuracy. The simpler comparisons of rates that are given here weren't tested themselves, and neither they nor the methods' agreement should be read as a forecast of whether or where a film grows. Each surface is one small, ideal patch, which is taken to stay as it is. A rate is that of the most reactive site that was found, however scarce, so a face with few such sites can seem as reactive as one with many. Steps, grain boundaries, dirt, later reactions, the precursor's decomposition in the gas and the growth of nuclei are left out, so a ratio of first steps' rates isn't a film's selectivity. This method's transition states missed our check against measurements: r²SCAN+rVV10 put 18 of 19, mostly of small molecules on silicon and metals, lower against the gas than experiments do, and was off by 0.38 eV on average (76% of their mean size, or 3.7 decades in a rate at 250 °C), and rev-vdW-DF2 by 0.30 eV (59%). A second check judged r²SCAN+rVV10's mean errors by pass marks that we fixed beforehand. Its measurements are mostly of small molecules, and its desorptions mostly of weakly bound ones, near 200 K. The 55 free-energy barriers to desorption from metals were 22% off, mostly too high, which passes, but is no better than guessing one value for all (rev-vdW-DF2 was 30% off, mostly too low, and misses). Without Au and Ag r²SCAN+rVV10's error is 32%, which would miss. The 31 on bare oxides and graphite were 18% off, which passes (rev-vdW-DF2 was 29% off, and misses). The 20 prefactors of desorption were 1.5 decades off, mostly too high, which only just passes, but is no better than guessing one value for all. The 16 free-energy barriers to a first reaction on metals were 26% off, mostly too low, which misses (rev-vdW-DF2 was 26% off, mostly too low, and misses). The 14 free-energy barriers to a layer's decomposition on metals were 51% off, mostly too high, which misses, and is no better than guessing one value for all (rev-vdW-DF2 was 50% off, and misses). The worst was four times too high, in a perfect layer that left its fragments no free site, and 3 more layers gave no value. The 10 chances that a precursor reacts at a collision were 4.2 decades off, too high in 8, which misses, and is no better than guessing one value for all (rev-vdW-DF2 was 4.0 decades off, too high in 8, and misses). About half of those references are our estimates from the dose that saturates a face, whereas the calculation is for its best site. The 12 chances that H₂ or CH₄ reacts at a collision with a metal were 1.6 decades off, too high in 12, which passes (rev-vdW-DF2 was 1.0 decades off, too high in 10, and passes). The 43 full layers' densities were 27% off, which misses. On metals the outcome was right for 42 of 43 molecules that react on heating, and 18 of 27 that leave whole, which misses. Another 5 of its slowest cases hadn't ended. No rate was checked for a precursor of Mo, Ru or Hf, on a native oxide, or for any precursor on a layer. The SiO₂ slab isn't in its lowest form. The values here count from the slab as it was prepared, unless they say otherwise.", "definitions": "Energies are electronic ones, in eV, with no zero-point term. A binding energy, a top and a reaction energy count from the surface and the molecule apart, and are negative where they lie lower. A reaction's top is its highest saddle, or what stands in for one, and its products may lie higher still. Its barrier is that top above the whole molecule's bound state, as it's given. No barrier was searched between that state and the gas or a path's start, so the desorption barrier is taken as the binding's size. A reaction's values are those of the site where its path was followed, and its product may lie lower at another. A table of the fastest reaction's rates takes each method's own fastest at each temperature. But on a layer each reaction's way in from the gas was followed too, and gives the top where it's the harder step. A layer's loss counts from the intact layer, with any co-reactant apart. It's that of one of the better-held molecules, so a weaker one may go sooner, and the last ones later. A method that has no value for it is given r²SCAN+rVV10's in the fates. Those and the uptakes are a freshly dosed layer's, before any co-reactant. A star marks what is bound to the surface, and ·H a molecule or ligand that has taken up a hydrogen.", "rates": {"about": "Rates are by transition-state theory, from each named method's energies on r²SCAN+rVV10's structures, with a value for each temperature. The spread is the range of the methods' logarithms. rev-vdW-DF2 and optB88-vdW are close kin, so their agreement shows little. Gases are ideal, with their translation, rigid rotation, symmetry number and spin. Calculated vibrations are r²SCAN+rVV10's harmonic ones, of the whole molecule and of the surface's light atoms that it engages. A small imaginary one counts as real, and any under 50 cm⁻¹ is raised to that. Estimated vibrations come from a rule of ours, which turns a gas's rigid motions into soft vibrations and is fitted to calculated ones, so their prefactors are only typical ones. On 919 calculated states, most of them outside that fit, it misses the free energy's thermal part by 12% on average (about 13-fold in a rate at 280 °C), and by far more with bulky ligands, so it's shifted to match a like calculated state where there is one. For a bulky precursor that is bonded or reacting on an insulator's layer, that shift instead comes from fits of ours to how tightly its structure is held, made on about 4,000 calculated states. With each face left out in turn, they miss those states' thermal part by 5% on average (about threefold in a rate at 250 °C). They're less sure in the most crowded states, and at a top that is no saddle. On a conductor's layer the same fits are used, and are less sure, since they were made on insulators. They're corrected there by half of their mean miss on the clean face, for that precursor or else for others. Every site is taken to cover 0.2 nm², to match the calculated one, to ignore its neighbours and to trap each molecule that strikes it while it's empty. Desorption follows from that by detailed balance. “At once” marks a constant over kT/h, about 10¹³ s⁻¹, where this theory fails and no spread is given. A reaction's rate is how fast an unreacted site is converted for good, if that were its only reaction. A product can fall back until its by-product leaves, or until a further step uses it up, which is assumed to take a second. Only the time that a site spends unreacted is counted, so a rate can exceed that step's. A reaction with no barrier, whose product lies below the bound molecule, is taken straight from the gas, with no wait as that molecule, so its rate is an upper limit. A layer's group that leaves as a molecule counts as lost only once it's in the gas. An H atom that splits off an arriving molecule on a metal is assumed not to return. The rate includes the wait for a molecule, so it can't exceed the collisions, and methods that all reach that limit may still differ on the barrier. Tunnelling, other conformers and a weakly bound molecule's free gliding are left out, so the spread isn't the whole error. These are single steps on an ideal face, and not rates of growth.", "celsius": [150, 250, 350], "pressures_Pa": {"precursor": 10, "inhibitor": 100, "co-reactant": 100}}, "surfaces": {"W(110)": {"is": "bare W(110)", "work_function_eV": {"r²SCAN+rVV10": 4.99}}, "SiO₂": {"is": "amorphous SiO₂ with 4.1 OH per nm²", "note": "This is one patch of 1.5 nm² of one glass, whose sites differ from each other and from other patches'. It has strained small rings, and hollows about 5 Å deep.", "slab's_band_edges_from_the_vacuum_eV": {"r²SCAN+rVV10": {"highest_filled": -8.15, "lowest_empty": -1.93}, "HSE06-D3(BJ)": {"highest_filled": -9.09, "lowest_empty": -1.75}}}}, "precursor_on_the_clean_surfaces": {"W(110)": {"cell": "1.13 nm², 64 atoms before the gas, 3×3 k-points and 540 eV", "doubts": ["Some of these results are doubtful; see the notes after them."], "whole_molecule": {"held_by": "2 bonds between its Si and the face's W and 4 bonds between its O and the face's W", "shortest_distances_Å": {"its Si to the face's W": 2.66, "its O to the face's W": 2.16}, "its_most_stretched_bond": "Si–O, by 22%", "bader_charge_of_the_bound_molecule_e": -1.03, "binding_energy_eV": {"r²SCAN+rVV10": -2.05, "rev-vdW-DF2": -1.57, "optB88-vdW": -1.61, "spread": "0.48 eV (23%)"}, "vibrations": "calculated", "desorption": {"log10_prefactor_per_second_at_250_C": 20.9, "log10_rate_constant_per_second": {"r²SCAN+rVV10": [-3.9, 0.8, 4.0], "rev-vdW-DF2": [1.8, 5.5, 7.9], "optB88-vdW": [1.3, 5.1, 7.6], "spread": [5.7, 4.7, 3.9]}}}, "fastest_reaction_by_r²SCAN+rVV10_at_250_C": {"equation": "Si(OH)(OtBu)₃ → Si(OH)(OtBu)₂* + OtBu*", "doubts": ["Some of these results are doubtful; see the notes after them."], "sort": "scission of its Si–OtBu bond", "lengths_at_its_top_Å": {"Si–O, parting": 1.96}, "bader_charge_of_the_gas's_atoms_at_its_end_e": -1.26, "reaction_energy_eV": {"r²SCAN+rVV10": -3.33, "rev-vdW-DF2": -2.8, "optB88-vdW": -2.87, "spread": "0.53 eV (16%)"}, "vibrations": "calculated and estimated", "log10_prefactor_per_second_at_250_C": 12.8, "notes_on_the_results": {"doubts": ["On its path the molecule comes near its periodic image, so the values include that contact.", "Its reaction energy is that of a lower form of the product, to which no way was calculated."]}}, "other_reactions": [{"equation": "Si(OH)(OtBu)₃ → Si(OtBu)₃* + OH*", "doubts": ["Some of these results are doubtful; see the notes after them."], "r²SCAN+rVV10": {"reaction_energy_eV": -2.61}, "notes_on_the_results": {"doubts": ["On its path the molecule comes near its periodic image, so the values include that contact."]}}, {"equation": "Si(OH)(OtBu)₃ → C₁₂H₂₇O₄Si* + H*, by C–H scission", "doubts": ["Some of these results are doubtful; see the notes after them."], "r²SCAN+rVV10": {"reaction_energy_eV": -2.7}, "notes_on_the_results": {"doubts": ["On its path the molecule comes near its periodic image, so the values include that contact."]}}], "notes_on_the_results": {"doubts": ["The bound molecule comes within 2.5 Å of its periodic image, so its energy includes that contact.", "The bound molecule has a bond far longer than in the gas (Si–O, by 22%), so it's only loosely called whole."]}}, "SiO₂": {"whole_molecule": {"held_by": "2 hydrogen bonds between its O and the face's H", "shortest_distances_Å": {"its O to the face's H": 1.61}, "bader_charge_of_the_bound_molecule_e": 0.08, "binding_energy_eV": {"r²SCAN+rVV10": -1.54, "rev-vdW-DF2": -1.44, "optB88-vdW": -1.87, "HSE06-D3(BJ)": -1.63, "ωB97M-V": -1.57, "spread": "0.43 eV (28%)"}, "vibrations": "calculated", "desorption": {"log10_prefactor_per_second_at_250_C": 19.8, "log10_rate_constant_per_second": {"r²SCAN+rVV10": [2.5, 5.8, 8.0], "rev-vdW-DF2": [3.6, 6.7, 8.8], "optB88-vdW": [-1.4, 2.7, 5.4], "HSE06-D3(BJ)": [1.4, 4.9, 7.3], "ωB97M-V": [2.2, 5.6, 7.8], "spread": [5.0, 4.0, 3.4]}}}, "fastest_reaction_by_r²SCAN+rVV10_at_250_C": {"equation": "Si(OH)(OtBu)₃ → C₁₂H₂₇O₄Si* + H*, by O–H scission, opening one of the face's Si–O bonds", "doubts": ["Some of these results are doubtful; see the notes after them."], "sort": "scission of its O–H bond", "lengths_at_its_top_Å": {"O–H, parting": 1.16, "O–Si, parting": 1.85, "H–O, forming": 1.24, "O–Si, forming": 1.78}, "bader_charge_of_the_gas's_atoms_at_its_end_e": -0.14, "reaction_energy_eV": {"r²SCAN+rVV10": -1.61, "rev-vdW-DF2": -1.4, "optB88-vdW": -1.84, "HSE06-D3(BJ)": -1.61, "ωB97M-V": -1.69, "spread": "0.44 eV (27%)"}, "vibrations": "calculated", "log10_prefactor_per_second_at_250_C": 12.6, "notes_on_the_results": {"doubts": ["By r²SCAN+rVV10 at 250 °C its product mostly falls back, so its rate rests on the assumed further step, and would be higher if that is quicker.", "Its reaction energy is that of a lower form of the product, to which no way was calculated."]}}, "other_reactions": [{"equation": "O–H* + Si(OH)(OtBu)₃ → O–Si(OH)(OtBu)₂* + tBuOH", "r²SCAN+rVV10": {"reaction_energy_with_the_by_product_in_the_gas_eV": -1.13}}, {"equation": "OH* + Si(OH)(OtBu)₃ → C₁₂H₂₇O₄Si* + H₂O", "r²SCAN+rVV10": {"reaction_energy_with_the_by_product_in_the_gas_eV": -0.79, "the_same_with_the_product_settled_to_a_lower_form_which_the_rates_do_not_use_eV": -0.9}}, {"equation": "O–H* + Si(OH)(OtBu)₃ → O–Si(OtBu)₃* + H₂O", "r²SCAN+rVV10": {"reaction_energy_with_the_by_product_in_the_gas_eV": -1.06}}]}}, "inhibitor_on_the_clean_surfaces": {"W(110)": {"cell": "1.13 nm², 64 atoms before the gas, 3×3 k-points and 510 eV", "whole_molecule": {"held_by": "2 bonds between its S and the face's W", "shortest_distances_Å": {"its S to the face's W": 2.42}, "bader_charge_of_the_bound_molecule_e": -0.22, "binding_energy_eV": {"r²SCAN+rVV10": -2.16, "rev-vdW-DF2": -1.87, "optB88-vdW": -1.83, "spread": "0.33 eV (15%)"}, "vibrations": "calculated", "desorption": {"log10_prefactor_per_second_at_250_C": 18.3, "log10_rate_constant_per_second": {"r²SCAN+rVV10": [-6.5, -1.8, 1.4], "rev-vdW-DF2": [-3.0, 1.1, 3.8], "optB88-vdW": [-2.5, 1.5, 4.2], "spread": [4.0, 3.3, 2.8]}}}, "fastest_reaction_by_r²SCAN+rVV10_at_250_C": {"equation": "BuSH → SBu* + H*, by S–H scission", "doubts": ["Some of these results are doubtful; see the notes after them."], "sort": "scission of its S–H bond", "bader_charge_of_the_gas's_atoms_at_its_end_e": -1.09, "vibrations": "calculated", "notes_on_the_results": {"doubts": ["No barrier was found on the path to its product, so its rate is an upper limit."]}}, "other_reactions": [{"equation": "BuSH → C₄H₉* + S* + H*, in which further bonds part too", "doubts": ["Some of these results are doubtful; see the notes after them."], "notes_on_the_results": {"doubts": ["Bonds other than its own changed too, and the energies include that.", "A path with a saddle 0.62 eV lower was passed over, for its poorer product or its other stages.", "Its reaction energy is that of a lower form of the product, to which no way was calculated."]}}]}, "SiO₂": {"whole_molecule": {"held_by": "2 hydrogen bonds between its S and the face's H", "shortest_distances_Å": {"its S to the face's H": 2.17}, "bader_charge_of_the_bound_molecule_e": 0.09, "binding_energy_eV": {"r²SCAN+rVV10": -0.94, "rev-vdW-DF2": -0.9, "optB88-vdW": -1.14, "HSE06-D3(BJ)": -1.03, "ωB97M-V": -0.94, "spread": "0.24 eV (26%)"}, "vibrations": "calculated", "desorption": {"log10_prefactor_per_second_at_250_C": 17.4, "log10_rate_constant_per_second": {"r²SCAN+rVV10": [7.6, 9.5, 10.8], "rev-vdW-DF2": [8.1, 9.9, 11.1], "optB88-vdW": [5.2, 7.5, 9.1], "HSE06-D3(BJ)": [6.5, 8.6, 10.0], "ωB97M-V": [7.6, 9.5, 10.8], "spread": [2.9, 2.4, 2.0]}}}, "fastest_reaction_by_r²SCAN+rVV10_at_250_C": {"equation": "OH* + BuSH → SBu* + H₂O", "sort": "condensation of its S–H with the face's O–H group", "lengths_at_its_top_Å": {"S–H, parting": 1.68, "Si–O, parting": 1.74, "H–O, forming": 1.16, "Si–S, forming": 2.47}, "desorption_barrier_of_the_by_product_eV": {"r²SCAN+rVV10": 0.2, "rev-vdW-DF2": 0.06, "optB88-vdW": 0.13, "HSE06-D3(BJ)": 0.06, "ωB97M-V": 0.17, "spread": "0.14 eV (70%)"}, "vibrations": "calculated", "log10_prefactor_per_second_at_250_C": 11.9}, "other_reactions": [{"equation": "BuSH → SBu* + H*, by S–H scission, opening one of the face's Si–O bonds", "notes_on_the_results": {"doubts": ["At 250 °C its product mostly falls back.", "A path with a saddle 0.12 eV lower was passed over, for its poorer product or its other stages."]}}]}}, "inhibitor_layers": {"W(110)": {"form": "a layer of C₄H₉S from BuSH, held by S–W bonds (BuSH → C₄H₉S* + ½ H₂)", "molecules_in_the_cell": 9, "molecules_per_nm2": 6.1, "height_Å": 8.1, "bonds_to_the_face": {"S–W": {"for_each_molecule": 2.9, "mean_Å": 2.48}}, "share_of_the_face_hidden_from_above": 0.99, "widest_opening_from_above_Å": 0.4, "widest_opening_with_one_missing_Å": 3.0, "energy_of_adding_the_first_eV": {"r²SCAN+rVV10": -2.84, "rev-vdW-DF2": -2.58, "optB88-vdW": -2.56, "spread": "0.28 eV (10%)"}, "loss_by_heat": {"equation": "C₄H₉S* → C₄H₉* + S*", "doubts": ["Some of these results are doubtful; see the notes after them."], "vibrations": "calculated and estimated", "notes_on_the_results": {"doubts": ["By r²SCAN+rVV10 at 250 °C its product mostly falls back, so its rate of crossing is an upper limit on its decomposing by this path.", "In C₄H₉S* → C₄H₉* + S* nothing was followed to the gas. Its products were reached by no joined path, and may still lie far above their lowest places. So the molecule may decompose nearly as fast as it crosses that top.", "Its reaction energy is that of a lower form of the product, to which no way was calculated.", "The layer is crowded, in that its weakest molecule gains 0.6 eV less than a lone one in r²SCAN+rVV10. Any one molecule's loss can relieve that, so a fast loss may only thin the layer."]}}, "loss_by_H₂O": {"equation": "C₄H₉S* + H₂O → BuSH + OH*", "doubts": ["Some of these results are doubtful; see the notes after them."], "note": "In r²SCAN+rVV10 its top is crossed far faster than this, and the rate is set by the escape of what leaves.", "vibrations": "calculated", "notes_on_the_results": {"doubts": ["This is of H₂O's binding. The face has rearranged under the bound molecule, in that 1 of its W–S bonds parted. The binding includes that, and no barrier to it was searched for.", "The layer is crowded, in that its weakest molecule gains 0.6 eV less than a lone one in r²SCAN+rVV10. Any one molecule's loss can relieve that, so a fast loss may only thin the layer."]}}}, "SiO₂": {"form": "a layer of C₄H₉S from BuSH, held by S–Si bonds, in place of some of the face's OH (BuSH + OH* → C₄H₉S* + H₂O)", "molecules_in_the_cell": 5, "molecules_per_nm2": 3.4, "height_Å": 3.5, "bonds_to_the_face": {"S–Si": {"for_each_molecule": 1.0, "mean_Å": 2.11}}, "share_of_the_face_hidden_from_above": 0.94, "widest_opening_from_above_Å": 1.6, "widest_opening_with_one_missing_Å": 2.4, "face's_protons_left_in_the_cell": {"O–H": 1}, "energy_of_adding_the_first_eV": {"r²SCAN+rVV10": 0.24, "rev-vdW-DF2": 0.19, "optB88-vdW": 0.06, "HSE06-D3(BJ)": 0.06, "ωB97M-V": 0.2, "spread": "0.18 eV (75%)"}, "notes_on_the_results": {"doubts": ["By r²SCAN+rVV10 this form wouldn't be taken up in 100 s at 100 Pa and then stay for a second, between 100 and 300 °C, so the layer may not form.", "At 200 °C, with the inhibitor at 100 Pa and what it gives off at 0.1 Pa, this layer's free energy is about 1.7 eV a cell above that of the clean face, by r²SCAN+rVV10 and a lone molecule's thermal terms. So it would fill only with more of the inhibitor, or less of that gas."]}}}, "precursor_on_a_full_layer": {"W(110)": {"note": "These take the layer as given, though r²SCAN+rVV10 doesn't show it to stay at 150 or 250 or 350 °C.", "cell": "1.48 nm², with 210 atoms in the slab and its layer, 2×2 k-points and a cutoff of 540 eV", "not_searched": ["The clean face's reaction Si(OH)(OtBu)₃ → C₁₂H₂₇O₄Si* + H*, by C–H scission wasn't searched here."], "whole_molecule": {"held_by": "no bond or hydrogen bond, going by distances", "shortest_distances_Å": {"its H to an inhibitor's H": 1.9}, "height_of_its_Si_above_the_undisturbed_layer's_highest_heavy_atom_Å": 3.1, "bader_charge_of_the_bound_molecule_e": 0.0, "binding_energy_eV": {"r²SCAN+rVV10": -0.63, "rev-vdW-DF2": -0.55, "optB88-vdW": -0.88, "spread": "0.33 eV (52%)"}, "vibrations": "estimated", "desorption": {"log10_rate_constant_per_second": {"r²SCAN+rVV10": ["at once", "at once", "at once"], "rev-vdW-DF2": ["at once", "at once", "at once"], "optB88-vdW": [10.5, 12.3, "at once"]}}}}, "SiO₂": "It wasn't calculated, since this layer isn't shown to stay at any of these temperatures, by any of the methods."}, "precursor_on_a_layer_with_one_molecule_missing": {"W(110)": {"note": "These take the layer as given, though r²SCAN+rVV10 doesn't show it to stay at 150 or 250 or 350 °C.", "cell": "1.48 nm², with 196 atoms in the slab and its layer, 2×2 k-points and a cutoff of 540 eV", "not_searched": ["The clean face's reaction Si(OH)(OtBu)₃ → C₁₂H₂₇O₄Si* + H*, by C–H scission wasn't searched here."], "whole_molecule": {"held_by": "no bond or hydrogen bond, going by distances", "shortest_distances_Å": {"its H to an inhibitor's H": 2.0}, "height_of_its_Si_above_the_undisturbed_layer's_highest_heavy_atom_Å": 2.4, "bader_charge_of_the_bound_molecule_e": 0.0, "binding_energy_eV": {"r²SCAN+rVV10": -0.75, "rev-vdW-DF2": -0.65, "optB88-vdW": -1.01, "spread": "0.36 eV (48%)"}, "vibrations": "estimated", "desorption": {"log10_rate_constant_per_second": {"r²SCAN+rVV10": [12.1, "at once", "at once"], "rev-vdW-DF2": ["at once", "at once", "at once"], "optB88-vdW": [9.0, 11.0, 12.4]}}}, "notes_on_the_results": {"doubts": ["The search met a form of the layer that lies 0.20 eV below the one that it was given, and its energies count from that."]}}, "SiO₂": "It wasn't calculated, since this layer isn't shown to stay at any of these temperatures, by any of the methods."}, "comparison": {"about": "These are calculated steps on ideal slabs, and no forecast of whether or where a film grows, even where the methods agree. A rule that we built on such steps called 22 of 50 published cases of selective deposition rightly (44%), where always saying “no selectivity” gets 25. What follows comes from the same states as the rates above. The precursor's uptake is how often an empty site gains it for at least a second. Where the bound molecule stays that long, every collision is assumed to count, less any that a calculated saddle before that state turns back. Otherwise it's the collisions times the chance of its likeliest reaction that leaves its central atom there. It has a range where a product can fall back or carry that atom off, or where the whole molecule, if it ignored its neighbours, would fill most sites but leaves within a second, as the further step that uses that state up takes a second or no time. Where r²SCAN+rVV10 has a by-product leave within that second, its calculated exit is the further step, and gives no range. By our own criterion the inhibitor stays where a lone molecule takes the layer's form within 100 s at 100 Pa, and then can't return to the gas within a second. A form that loses an H to a metal, or an acidic one to a bare metallic nitride's N or a metal's adsorbed O (whose hop to the metal is assumed), stays instead unless it's over 0.2 eV uphill in free energy, with that H adsorbed or gone as H₂ at 0.1 Pa, and always where we lack the H's energy. The layer is then taken to be complete, unless heat removes one of its molecules, or takes one over the top of a scission on a metal (other than a β hydrogen's), within a second, which may only thin it, and the precursor then has no rate. Nor has it where a form that wouldn't last crosses such a top, or loses one of two fragments other than H, sooner than it returns to the gas. Otherwise, where no form stays the surface is taken to be clean, though a few molecules may still break there, and where only another form does, whose layer wasn't calculated, the precursor has no rate. A layer is full by our own cut-off on what a further molecule gains, and a missing molecule's site is as it was before the inhibitor came. Further bonds, cross-links and reactions of a molecule's leftover ligands are left out, and only a few sorts of loss were searched. A form that has given off a by-product is assumed not to return, though on a hydroxylated oxide it might, by taking a neighbouring OH's proton.", "the_inhibitor's_fate": {"W(110)": {"r²SCAN+rVV10": ["thins or decomposes", "thins or decomposes", "thins or decomposes"], "rev-vdW-DF2": ["thins or decomposes", "thins or decomposes", "thins or decomposes"], "optB88-vdW": ["thins or decomposes", "thins or decomposes", "thins or decomposes"]}, "SiO₂": {"r²SCAN+rVV10": ["reacts too slowly to stay", "reacts too slowly to stay", "reacts too slowly to stay"], "rev-vdW-DF2": ["reacts too slowly to stay", "reacts too slowly to stay", "reacts too slowly to stay"], "optB88-vdW": ["reacts too slowly to stay", "reacts too slowly to stay", "reacts too slowly to stay"], "HSE06-D3(BJ)": ["reacts too slowly to stay", "reacts too slowly to stay", "reacts too slowly to stay"], "ωB97M-V": ["reacts too slowly to stay", "reacts too slowly to stay", "reacts too slowly to stay"]}}, "log10_of_the_precursor's_uptake_on_W(110)_over_that_on_SiO₂": {"without the inhibitor": {"r²SCAN+rVV10": ["0.0 to 4.1", "4.7 to 6.1", "5.1 to 6.9"], "rev-vdW-DF2": ["0.0 to 5.4", "5.5 to 7.8", "5.8 to 7.7"], "optB88-vdW": [0.0, "0.0 to 3.9", "2.9 to 4.6"], "spread": [5.4, 5.5, 3.1]}}, "at_250_C": {"without the inhibitor": "By r²SCAN+rVV10, on W(110) the precursor is taken up by reacting (Si(OH)(OtBu)₃ → Si(OH)(OtBu)₂* + OtBu*), at about 10^4 s⁻¹. On SiO₂ the precursor is taken up by reacting (Si(OH)(OtBu)₃ → C₁₂H₂₇O₄Si* + H*, by O–H scission, opening one of the face's Si–O bonds), at about 10^-2 s⁻¹, or at about 10^-1 s⁻¹ if that product, which can fall back, is used up at once. Its calculated uptake is at least tenfold faster on W(110) by r²SCAN+rVV10 and rev-vdW-DF2, but left undecided between the two by optB88-vdW. It's over 1 s⁻¹ on both by optB88-vdW."}}, "run_times": {"about": "Measured hours of all the calculations that this pair draws on, most of which other records share. A card is a GPU.", "programs": ["dft", "dft", "PET-MAD-S 1.6.0", "simple-dftd3 1.7"], "r²SCAN+rVV10": {"core_hours": 2280.46}, "rev-vdW-DF2": {"core_hours": 265.89}, "optB88-vdW": {"core_hours": 261.77}, "HSE06-D3(BJ)": {"core_hours": 31.9, "card_hours": 0.09}, "ωB97M-V": {"core_hours": 101.94, "card_hours": 0.15}, "searches, and other runs": {"core_hours": 888.97, "card_hours": 0.29}}}